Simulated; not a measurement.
{"formula": "SrBi4Cu3O12", "space_group": "Im-3", "property": "Bader charges", "method": {"name": "r²SCAN+U (U = 3 eV on Cu), with Bader's analysis of the density", "program": "our DFT code", "known_error": "In our tests on over 100 crystals, our DFT code's and VASP's mean charges of an element differed by 0.01 e in the median, and by about 0.3 e at most, in perchlorates, where our DFT code's match a calculation with all the electrons."}, "notes": ["A Bader charge is not an oxidation state: in a salt it's usually smaller, and in an alloy it also counts how the atoms share the space.", "Our own script averages the atoms' charges, and gives any maximum of the density on a bond between two like atoms of a non-metal or metalloid to those atoms.", "Electrons between the atoms, as in an electride, count as an atom's unless the density has a maximum there.", "The values leave out spin–orbit coupling.", "The remaining notes are on the crystal's structure and ground state.", "r²SCAN+U can choose the wrong magnetic order, or give one to a crystal that really has none."], "caution": "The crystal's structure or ground state is in some doubt; see the notes after the results.", "structure": {"cell": {"a": 8.111}, "sites": [["Sr", "2a", 0, 0, 0], ["Bi", "8c", 0.25, 0.25, 0.25], ["Cu", "6b", 0, 0.5, 0.5], ["O", "24g", 0, 0.1602, 0.3165]], "relaxed_in": "r²SCAN+U (U = 3 eV on Cu)", "starting_structure": "a calculated one from the Alexandria database"}, "values": {"mean_charges_e": {"Sr": 1.63, "Bi": 2.23, "Cu": 1.16, "O": -1.17}, "mean_basin_volumes_Å3": {"Sr": 16.5, "Bi": 14.8, "Cu": 11.2, "O": 13.1}}, "ground_state": {"method": "r²SCAN+U", "program": "our DFT code", "energy_above_hull_meV_per_atom": 76, "magnetic_order": "antiferromagnetic"}, "notes_on_the_results": {"notes": ["The remaining notes are on the crystal's structure and ground state.", "The crystal comes out as a metal with its U, which suits insulators: a U favours moments, and an order of charges or orbitals that would open a gap can be missed."]}, "run_times": {"this_property": ["Our DFT code, r²SCAN+U single point with Bader charges (40 atoms, 6×6×6 k-mesh, spin-polarised): 2.3 min on 16 vCPUs (Intel Xeon)."]}}